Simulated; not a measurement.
{"formula": "NdAu2Al2", "space_group": "P4/nmm", "property": "plasma frequency and Fermi velocity", "method": {"name": "r²SCAN", "program": "Our DFT code and BoltzTraP2 26.3.1", "known_error": "In our tests on 28 metals, its plasma frequencies missed the measured ones by 13% in the median and were mostly too high, most of all in the magnets Fe and FeSn, at 1.7 and 2.6 times the measured."}, "notes": ["BoltzTraP2 interpolated the bands from 1650 irreducible k-points. The sums over the Fermi surface are at 300 K, without spin–orbit coupling. The plasma frequency is Drude's, unscreened. All electrons are taken to have one mean free path λ, which isn't calculated. Correlations that make electrons heavier are left out.", "The remaining notes are on the crystal's structure and ground state.", "Nd is calculated as trivalent, with its 4f electrons held in the core, so their moment and levels are left out. Its PAW file is pslibrary's, regenerated with an added f projector that was set by agreement with VASP.", "The ground state's values with spin–orbit coupling are our DFT code's without it, plus the changes that VASP finds in r²SCAN, since our DFT code can't add it with our PAW files that hold 4f electrons in the core."], "structure": {"origin_choice": 2, "cell": {"a": 4.394, "c": 10.445}, "sites": [["Nd", "2c", 0.25, 0.25, 0.2493], ["Au", "2a", 0.75, 0.25, 0], ["Au", "2c", 0.25, 0.25, 0.6303], ["Al", "2b", 0.75, 0.25, 0.5], ["Al", "2c", 0.25, 0.25, 0.8695]], "relaxed_in": "r²SCAN", "starting_structure": "a calculated one from the Materials Project"}, "values": {"plasma_frequency_eV": 5.23, "rms_fermi_velocity_1e5_m_per_s": 6.78, "resistivity_times_mean_free_path_1e-16_ohm_m2": 12.9, "lowest_plasma_frequency_eV": 4.21, "highest_plasma_frequency_eV": 5.67, "resistivity_times_mean_free_path_along_best_axis_1e-16_ohm_m2": 11.1, "resistivity_times_mean_free_path_along_worst_axis_1e-16_ohm_m2": 19.5}, "ground_state": {"method": "r²SCAN", "program": "our DFT code", "energy_above_hull_meV_per_atom": 0, "magnetic_order_without_4f_moments": "none"}, "notes_on_the_results": {"notes": ["The plasma frequency is 5.67 eV in the ab plane and 4.21 along c, with a root mean square of 5.23. On their own k-mesh, these sums have 0.46 states per eV and atom at the Fermi level.", "The resistivity times λ is 11.1 × 10⁻¹⁶ Ω m² in the ab plane and 19.5 along c, with a harmonic mean of 12.9."]}, "run_times": {"this_property": ["Our DFT code, r²SCAN single point with band energies (10 atoms, 256 k-points, bands at 50 k-points): 14 s on 4 vCPUs (AMD EPYC).", "Our DFT code, r²SCAN single point with band energies, 9 runs (10 atoms, 256 k-points): from 10 s (bands at 115 k-points) to 24 s (bands at 320 k-points) on 16 vCPUs (AMD EPYC), summing to 2.6 min.", "BoltzTraP2, band interpolation and Boltzmann transport, 5 runs (10 atoms): from 5 s (8 bands, 50 irreducible k-points) to 21 s (8 bands, 1,650 irreducible k-points) on 4 vCPUs (AMD EPYC), summing to 44 s.", "Together these used 46 vCPU-minutes."]}}